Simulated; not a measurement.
{"formula": "Cu2FeF9", "space_group": "P-3m1", "property": "relaxed structure and formation energy", "method": {"name": "r²SCAN+U (U = 3 eV on Cu and 2.5 eV on Fe)", "program": "dft", "known_error": "On oxides, oxysalts and halides of mono- and divalent Cu in our tests, each left out of the fit of its elements' energies, it missed measured formation enthalpies by 0.02 eV per atom on average. Its competing phases and elements may have used one too. Put on one zero, their energies agreed within 0.13 meV per atom in nine of ten, but about one magnetic run in fifty ended in another state."}, "notes": ["A learned potential took the relaxation's first steps, and DFT finished it. No distortion of lower symmetry was looked for, except any that an order of spins or orbitals brings, so the crystal may be unstable against one.", "The hull is built from a list of measured and predicted phases of these elements, in the same method. Most of those were relaxed by a learned potential and then loosely by DFT, which in a few left the potential's cell as it was.", "The energies of the metals with a U, and of O₂, F₂ and Cl₂, each have a shift that is fitted to measured formation enthalpies.", "In our tests on fluorides of Cr and Co, the method favoured the metal's higher valence by about 0.2 eV per metal atom, which bears on the energy above the hull.", "A label such as F1 counts that element's sites, in the structure's order.", "The formation energy is relative to Cu's fitted energy, Fe's fitted energy and F₂'s fitted energy.", "Our list of phases has no other structure of this formula, so none was compared.", "Its gap is called direct or indirect in the zone of the magnetic cell, which is twice as large as the crystal's primitive cell and folds its bands.", "In our tests on five chlorides and bromides, the gap in r²SCAN with a U was up to 1.5 eV too narrow. We have tested no fluoride, whose gap may be several eV too narrow.", "r²SCAN+U can choose the wrong magnetic order, or give one to a crystal that really has none.", "Where Cu is beyond divalent, the gap and the moments can be false: r²SCAN with a U gave both to LaCuO₃, whose films are paramagnetic metals (Wang et al., arXiv:2504.07369, 2025)."], "structure": {"cell": {"a": 5.326, "c": 6.52}, "sites": [["Cu", "2d", "1/3", "2/3", 0.3366], ["Fe", "1a", 0, 0, 0], ["F", "3f", 0.5, 0, 0.5], ["F", "6i", 0.1681, 0.8319, 0.1684]], "relaxed_in": "r²SCAN+U (U = 3 eV on Cu and 2.5 eV on Fe)", "before_relaxation": {"source": "a calculated one, made by putting other elements into a structure from the Materials Project or the Crystallography Open Database and relaxing it with the learned potential PET-OMat", "space_group": "P-3m1", "cell": {"a": 5.397, "c": 6.614}, "sites": [["Cu", "2d", "1/3", "2/3", 0.338], ["Fe", "1a", 0, 0, 0], ["F", "3f", 0.5, 0, 0.5], ["F", "6i", 0.1672, 0.8328, 0.1681]]}}, "values": {"formation_energy_eV_per_atom": -1.901, "energy_above_hull_meV_per_atom": 32, "band_gap_eV": 1.77, "gap_is_direct": false, "least_direct_gap_eV": 1.8, "density_g_per_cm3": 3.67, "volume_Å3_per_atom": 13.35, "magnetic_order": "antiferromagnetic", "kind_of_order_is_decided_in_this_method": true, "net_moment_μB_per_formula_unit": 0.0, "dimensions_of_bonding": 3, "is_polar": false, "nearest_neighbours_Å": {"Cu–F": 1.87, "Fe–F": 1.9}, "neighbours": {"Cu": "6 F (3 at 1.87 and 3 at 1.88 Å) [CuF₆ octahedron]", "Fe": "6 F at 1.90 Å [FeF₆ octahedron]", "F1": "2 Cu at 1.87 Å (180° apart)", "F2": "1 Cu at 1.88 Å and 1 Fe at 1.90 Å (Cu–F–Fe 180°)"}, "shortest_distances_of_other_pairs_Å": {"Cu–Cu": 3.74, "Cu–Fe": 3.78}, "lowest_mixture_of_other_formulas": [{"formula": "CuFeF6", "space_group": "R-3", "share_of_atoms": 0.667, "formation_energy_eV_per_atom": -2.114, "structure_is_from": "our own calculations"}, {"formula": "CuF3", "space_group": "R-3c", "share_of_atoms": 0.333, "formation_energy_eV_per_atom": -1.573, "structure_is_from": "our own calculations"}], "energy_above_that_mixture_meV_per_atom": 32}, "notes_on_the_results": {"notes": ["Occupations of the d shells' natural orbitals, out of 1 for each spin, with U = 3 eV on Cu and 2.5 eV on Fe: Cu, majority 0.99 × 3, 0.98 × 2 and minority 0.99 × 3, 0.42 × 2; Fe, majority 0.99 × 3, 0.96 × 2 and minority 0.20 × 2, 0.10 × 3."]}, "run_times": {"relaxation_and_ground_state": ["r²SCAN+U single point, 10 runs (spin-polarised): from 9 s to 81 s (both of those: 12 atoms, 72 k-points) on 4 vCPUs, summing to 4.7 min.", "r²SCAN+U single point, 6 runs (spin-polarised): from 11 s (12 atoms, 288 k-points) to 15 s (24 atoms, 72 k-points, light settings) on 16 vCPUs, summing to 72 s.", "r²SCAN+U search for the lowest filling of the orbitals (12 atoms, 18 k-points, spin-polarised, light settings): 97 s on 4 vCPUs (AMD EPYC 9R14).", "r²SCAN+U single point, 2 runs (12 atoms): 14 s (144 k-points, light settings) and 3.9 min (72 k-points, spin-polarised) on 4 vCPUs.", "r²SCAN+U relaxation (12 atoms, 288 k-points, spin-polarised, 6 steps): 55 s on 4 vCPUs (Intel Xeon Platinum 8375C).", "r²SCAN+U relaxation (24 atoms, 36 k-points, spin-polarised, 6 steps): 13 s on 16 vCPUs (AMD EPYC).", "r²SCAN+U single point with band energies, 3 runs (24 atoms, 144 k-points, spin-polarised): from 12 s (bands at 11 k-points) to 22 s (bands at 45 k-points) on 16 vCPUs (AMD EPYC), summing to 53 s.", "Together these used 82 vCPU-minutes."]}}